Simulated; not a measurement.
{"formula": "RuSbS", "space_group": "P2_1/c", "property": "lattice thermal conductivity", "of": {"temperature_K": 300}, "method": {"name": "the phonons' Boltzmann equation with three-phonon, four-phonon and isotope scattering, and wave-like tunnelling between branches, on forces from r²SCAN", "program": "The DFT code, phono3py 4.13 and FourPhonon 1.3, with our own scripts for the force constants", "known_error": "In our test of r²SCAN near 300 K on 44 crystals that are bonded in three dimensions, it lay typically 13% above single crystals' measured values and 50% above polycrystals', and one in ten was off by a factor of 2."}, "notes": ["The crystal is taken as perfectly ordered, and any mixing of its elements on one kind of site, as in a solid solution, would usually lower the conductivity, and greatly if their masses differ widely.", "The conductivity is a mean over directions, for the perfect lattice as it is at 0 K, whether or not that survives to this temperature.", "The force constants were fitted to the forces in 118 randomly displaced supercells, with Born charges found by perturbation theory with r²SCAN.", "The strongest bonds set the cubic forces' share, which says little of a loosely held atom.", "The carriers' medians are weighted by the heat that each mode carries, and that of the free path needn't be the product of the other two. These medians follow whichever modes still carry the heat, so more scattering can raise them.", "Branches are counted from the lowest at each wavevector.", "The phonons' mesh has 729 wavevectors, and a listed mode's share of the heat is that of all its equivalent wavevectors together. The modes nearest Γ also stand for the longer waves that the mesh misses, so their shares, and those of the lowest frequencies, depend on the mesh.", "The grains' walls are taken to scatter every phonon. The values by axis within one grain have the bulk crystal's tunnelling.", "Wavevectors q are in the reciprocal axes of the conventional cell.", "The values leave out spin–orbit coupling."], "caution": "The crystal's structure or ground state is in some doubt; see the notes after the results.", "structure": {"cell": {"a": 6.221, "b": 6.158, "c": 6.232, "beta": 111.59}, "sites": [["Ru", "4e", 0.204, 0.0124, 0.1974], ["Sb", "4e", 0.3506, 0.6287, 0.1291], ["S", "4e", 0.1471, 0.1321, 0.8204]], "relaxed_in": "r²SCAN", "starting_structure": "a calculated one from the Materials Project"}, "values": {"conductivity_W_per_m_K": 21, "conductivity_by_axis_W_per_m_K": {"a": 22, "b": 20, "c": 22}, "isotopically_pure_conductivity_W_per_m_K": 22, "conductivity_in_100_nm_grains_W_per_m_K": 9.1, "conductivity_by_axis_within_one_100_nm_grain_W_per_m_K": {"a": 9.3, "b": 8.9, "c": 9.1}, "frequency_below_which_heat_is_carried_in_100_nm_grains_cm-1": {"50%": 94, "90%": 153}, "percent_of_heat_by_the_lowest_three_branches_in_100_nm_grains": 66, "lattice_thermal_diffusivity_mm2_per_s": 11, "isochoric_heat_capacity_MJ_per_m3_K": 2.0, "heat_carriers": {"median_free_path_nm": 150, "median_speed_km_per_s": 3.3, "median_lifetime_ps": 43, "percent_of_heat_capacity_that_carries_half_the_heat": 1.1}, "frequency_below_which_heat_is_carried_cm-1": {"50%": 66, "90%": 129}, "percent_of_heat_by_frequency_cm-1": {"0 to 20": 2, "20 to 40": 20, "40 to 60": 22, "60 to 80": 19, "80 to 100": 14, "100 to 120": 10, "120 to 140": 6, "140 to 160": 3, "over 160": 4}, "percent_of_heat_by_branch": {"1": 35, "2": 22, "3": 25, "4": 3, "5": 4, "6": 2, "7 to 36": 9}, "modes_that_carry_the_most_heat": [{"branch": 3, "at": "q = (1/9, 0, −1/9)", "equivalent_wavevectors": 2, "frequency_cm-1": 40, "speed_km_per_s": 5.5, "lifetime_ps": 200, "percent_of_heat": 2.7}, {"branch": 1, "at": "q = (0, 0, 1/9)", "equivalent_wavevectors": 2, "frequency_cm-1": 21, "speed_km_per_s": 3.4, "lifetime_ps": 420, "percent_of_heat": 2.1}, {"branch": 1, "at": "q = (0, 1/9, 0)", "equivalent_wavevectors": 2, "frequency_cm-1": 18, "speed_km_per_s": 3.1, "lifetime_ps": 460, "percent_of_heat": 1.9}, {"branch": 3, "at": "q = (0, 1/9, 1/9)", "equivalent_wavevectors": 4, "frequency_cm-1": 51, "speed_km_per_s": 5.7, "lifetime_ps": 70, "percent_of_heat": 1.7}, {"branch": 3, "at": "q = (1/9, 1/9, 0)", "equivalent_wavevectors": 4, "frequency_cm-1": 51, "speed_km_per_s": 5.7, "lifetime_ps": 67, "percent_of_heat": 1.6}, {"branch": 3, "at": "q = (0, 0, 1/9)", "equivalent_wavevectors": 2, "frequency_cm-1": 38, "speed_km_per_s": 5.9, "lifetime_ps": 100, "percent_of_heat": 1.6}, {"branch": 3, "at": "q = (1/9, 0, 0)", "equivalent_wavevectors": 2, "frequency_cm-1": 39, "speed_km_per_s": 6.0, "lifetime_ps": 100, "percent_of_heat": 1.6}, {"branch": 1, "at": "q = (1/9, 0, 0)", "equivalent_wavevectors": 2, "frequency_cm-1": 21, "speed_km_per_s": 3.2, "lifetime_ps": 350, "percent_of_heat": 1.6}], "heat_capacity_weighted_anharmonic_linewidth_percent_of_frequency": 0.36, "cubic_forces_at_classical_thermal_displacements_percent_of_harmonic": 12, "four_phonon_percent_of_heat_carrying_phonons_scattering": 2, "tunnelling_percent_of_conductivity": 0}, "ground_state": {"method": "r²SCAN", "program": "dft", "energy_above_hull_meV_per_atom": 0, "magnetic_order": "none"}, "notes_on_the_results": {"notes": ["The conductivity would be 2% higher without four-phonon scattering, and 1% lower in the relaxation-time approximation.", "Our own correction for the longest sound waves, which phono3py's mesh samples poorly, gives 12% of the conductivity.", "By the fitted force constants, the lowest optical mode at Γ is 108 cm⁻¹, with 84% of its kinetic energy on Sb; and the lowest mode of the waves that double the cell, at q = (1/2, 0, 0), is 77 cm⁻¹, moving the atoms mostly along c, with 47% of its kinetic energy on Sb, 39% on Ru and 15% on S.", "A separate calculation of its harmonic spectrum, by frozen waves, found no imaginary mode at its own wavevectors.", "The remaining notes are on the crystal's structure and ground state.", "Without spin–orbit coupling, a narrow gap in r²SCAN of a compound of Sb, Te, Hg or Tl can be too wide as well as too narrow."]}, "run_times": {"this_property": ["Drawing of randomly displaced supercells: 1 s on 4 vCPUs (AMD EPYC).", "r²SCAN single point, 98 runs: from 7 s (36 atoms, 12 k-points) to 32 s (60 atoms, 16 k-points) on 16 vCPUs (AMD EPYC), summing to 27 min.", "r²SCAN single point, 24 runs: from 15 s (36 atoms, 2×2×2 k-mesh) to 37 s (48 atoms, 6 k-points) on 4 vCPUs (AMD EPYC), summing to 9.8 min.", "r²SCAN DFPT permittivity and Born charges with their ground state (12 atoms, 5×5×5 k-mesh, further k-points of its own for the field's response): 43 s on 16 vCPUs (AMD EPYC).", "phono3py and FourPhonon, phonon Boltzmann transport with three-phonon scattering and randomly sampled four-phonon processes, after a fit of force constants to given forces (12 atoms, 729 three-phonon q-points): 7.1 min on 16 vCPUs (AMD EPYC).", "Together these used 10 vCPU-hours."]}}